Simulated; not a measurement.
{"formula": "ScTiRuO6", "space_group": "P-31c", "property": "band gap and magnetic moments under pressure", "method": {"name": "r²SCAN, from cells of slightly less and more volume with the shape and atoms relaxed, at 0 K", "program": "dft", "known_error": "In our tests of r²SCAN on nine mostly stiff crystals without moments, the gap's dE/d ln V was on average 1.0 eV from the measured one and its dE/dP 7 meV per GPa, though a soft crystal's error per GPa can be many times that, and those tests say nothing of a magnet's slopes."}, "notes": ["The remaining notes are on the crystal's structure and ground state.", "A non-collinear magnetic order, of which none was calculated, may be lower.", "r²SCAN can choose the wrong magnetic order, or give one to a crystal that really has none."], "caution": "Some of these results are doubtful; see the notes after them.", "structure": {"cell": {"a": 5.022, "c": 9.134}, "sites": [["Sc", "2b", 0, 0, 0], ["Ti", "2c", "1/3", "2/3", 0.25], ["Ru", "2d", "2/3", "1/3", 0.25], ["O", "12i", -0.0013, 0.3467, 0.1343]], "relaxed_in": "r²SCAN", "starting_structure": "a calculated one from the Alexandria database"}, "values": {"gap_slope_with_pressure_meV_per_GPa": -3.9, "gap_slope_with_log_volume_eV": 0.7, "least_direct_gap_slope_with_log_volume_eV": 0.66, "log_moment_slope_with_log_volume": 0.13, "hydrostatic_bulk_modulus_GPa": 181}, "ground_state": {"method": "r²SCAN", "program": "dft", "energy_above_hull_meV_per_atom": 13, "band_gap_eV": 1.23, "magnetic_order": "antiferromagnetic"}, "notes_on_the_results": {"notes": ["With 2% less and more volume (steps of 0.02 in ln V), and the shape and atoms relaxed, in the same magnetic order, the pressure changes by +3.78 and −3.47 GPa, which is a bulk modulus of 181 GPa. Each 1% of volume changes a by 0.22% and c by 0.57%.", "The r²SCAN gap changes by −14 meV when squeezed and by +14 meV when stretched, so dE/d ln V is 0.70 eV and dE/dP is −3.9 meV per GPa.", "The least direct gap changes by −14 meV when squeezed and by +12 meV when stretched, so its dE/d ln V is 0.66 eV and its dE/dP is −3.6 meV per GPa.", "The integral of the spin density's size, which is 0.33 μB per atom, changes by −0.26% when squeezed and by +0.25% when stretched, so d ln m/d ln V is 0.13.", "A slope of under 1 eV in the volume is within the method's error, so even its sign is unsure.", "The remaining notes are on the crystal's structure and ground state.", "Without a U, the gap in r²SCAN of a compound with moments on an open d shell can be several times too narrow.", "The ground state leaves out spin–orbit coupling, which is strong on Ru, and can change or remove the moments, and with them the order and any gap."]}, "run_times": {"this_property": ["r²SCAN relaxation in a fixed cell, 7 runs (72 atoms, 54 k-points, spin-polarised): from 2.2 min (1 step) to 5.6 min (5 steps) on 16 vCPUs, summing to 24 min.", "r²SCAN single point with band energies, 3 runs (72 atoms, 54 k-points, bands at 49 k-points, spin-polarised): 1.7 to 2.2 min each on 16 vCPUs (AMD EPYC), summing to 6.1 min.", "Together these used 8.1 vCPU-hours."]}}